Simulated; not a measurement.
{"formula": "Sr8Ag2Zn", "space_group": "C2/m", "property": "electric field gradients and quadrupole couplings", "method": {"name": "r²SCAN", "program": "dft", "known_error": "These runs use the DFT code's usual PAW data, as the ground state did."}, "notes": ["The gradients are for atoms at rest. Vzz is the tensor's principal value of largest size. A coupling is the size of eQVzz/h, for the isotope's tabulated quadrupole moment Q (Stone, IAEA, INDC(NDS)-0833, 2021). A site's number counts its element's sites in the structure's order.", "The gradients are those of the magnetic state, whose order, uneven filling of the orbitals or slight distortion can give a site a gradient or an asymmetry that the structure's symmetry forbids. Where it makes a site's atoms differ, the largest is given. An NQR line leaves out the hyperfine field of that order, which would split it.", "The remaining notes are on the crystal's structure and ground state.", "r²SCAN can give a metal moments that are too large, or that the real one lacks, and can choose the wrong order."], "caution": "Some of these results are doubtful; see the notes after them.", "structure": {"cell": {"a": 20.907, "b": 5.587, "c": 7.874, "beta": 104.91}, "sites": [["Sr", "4i", 0.0904, 0, 0.4375], ["Sr", "4i", 0.1668, 0, 0.9726], ["Sr", "4i", 0.2896, 0, 0.6706], ["Sr", "4i", 0.4622, 0, 0.1982], ["Ag", "4i", 0.3111, 0, 0.2763], ["Zn", "2a", 0, 0, 0]], "relaxed_in": "r²SCAN", "starting_structure": "a calculated one from the Alexandria database"}, "values": {"sites": {"Sr1": {"Vzz_1e21_V_per_m2": -3.41, "asymmetry": 0.0, "isotope": "87Sr", "quadrupole_coupling_size_MHz": 25.1, "highest_NQR_line_MHz": 4.19}, "Sr2": {"Vzz_1e21_V_per_m2": -2.0, "asymmetry": 0.78, "isotope": "87Sr", "quadrupole_coupling_size_MHz": 14.8, "highest_NQR_line_MHz": 2.33}, "Sr3": {"Vzz_1e21_V_per_m2": 0.56, "asymmetry": 0.56, "isotope": "87Sr", "quadrupole_coupling_size_MHz": 4.16, "highest_NQR_line_MHz": 0.675}, "Sr4": {"Vzz_1e21_V_per_m2": 2.25, "asymmetry": 0.1, "isotope": "87Sr", "quadrupole_coupling_size_MHz": 16.6, "highest_NQR_line_MHz": 2.77}, "Ag": {"Vzz_1e21_V_per_m2": -1.54, "asymmetry": 0.34}, "Zn": {"Vzz_1e21_V_per_m2": -0.99, "asymmetry": 0.79, "Vzz_axis": "at 56° to its shortest bond (to Sr)", "isotope": "67Zn", "quadrupole_coupling_size_MHz": 2.91, "highest_NQR_line_MHz": 0.795}}}, "ground_state": {"method": "r²SCAN", "program": "dft", "energy_above_hull_meV_per_atom": null, "magnetic_order": "antiferromagnetic"}, "notes_on_the_results": {"notes": ["At Sr1, Sr2, Sr3, Sr4 and Ag, a coarser mesh of k-points may change the gradient by up to a quarter, or by 0.04 × 10²¹ V/m² where it is small.", "The remaining notes are on the crystal's structure and ground state.", "We don't give the energy above the hull, which is in doubt."]}, "run_times": {"this_property": ["r²SCAN single point with electric field gradients (22 atoms, 224 k-points, spin-polarised): 12 min on 16 vCPUs (Intel Xeon).", "r²SCAN single point with electric field gradients on a coarser k-mesh as a check (22 atoms, 100 k-points, spin-polarised): 2.1 min on 16 vCPUs (Intel Xeon).", "Together these used 3.9 vCPU-hours."]}}